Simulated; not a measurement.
{"formula": "C20H40Cl2CoN8O6", "space_group": "P-1", "property": "band gap and magnetic moments under pressure", "method": {"name": "r²SCAN+rVV10, from cells of slightly less and more volume with the shape and atoms relaxed, at 0 K", "program": "dft", "known_error": "In our tests of r²SCAN on nine mostly stiff crystals without moments, the gap's dE/d ln V was on average 1.0 eV from the measured one and its dE/dP 7 meV per GPa, though a soft crystal's error per GPa can be many times that, and those tests say nothing of a magnet's slopes."}, "notes": ["The remaining notes are on the crystal's structure and ground state.", "Without a U, the gap in r²SCAN+rVV10 of a compound with moments on an open d shell can be several times too narrow.", "r²SCAN+rVV10 can choose the wrong magnetic order, or give one to a crystal that really has none."], "caution": "Some of these results are doubtful; see the notes after them.", "structure": {"cell": {"a": 7.763, "b": 9.813, "c": 10.168, "alpha": 115.2, "beta": 90.61, "gamma": 95.24}, "sites": [["N", "2i", 0.0724, 0.033, 0.2123], ["N", "2i", 0.1773, 0.9941, 0.394], ["N", "2i", 0.2362, 0.9199, 0.9133], ["N", "2i", 0.4273, 0.7667, 0.7919], ["H", "2i", 0.0172, 0.4516, 0.7614], ["H", "2i", 0.0442, 0.2693, 0.3366], ["H", "2i", 0.085, 0.3233, 0.1281], ["H", "2i", 0.1391, 0.2552, 0.9678], ["H", "2i", 0.1427, 0.8146, 0.1797], ["H", "2i", 0.1819, 0.5525, 0.2303], ["H", "2i", 0.1774, 0.2185, 0.5644], ["H", "2i", 0.2128, 0.6872, 0.879], ["H", "2i", 0.197, 0.8004, 0.4241], ["H", "2i", 0.2251, 0.9714, 0.5843], ["H", "2i", 0.3161, 0.5454, 0.0433], ["H", "2i", 0.3203, 0.5573, 0.524], ["H", "2i", 0.3575, 0.1175, 0.8968], ["H", "2i", 0.3571, 0.352, 0.2682], ["H", "2i", 0.4035, 0.0763, 0.2535], ["H", "2i", 0.4655, 0.6312, 0.1592], ["H", "2i", 0.4507, 0.5428, 0.7442], ["H", "2i", 0.4815, 0.8786, 0.3422], ["H", "2i", 0.5128, 0.6606, 0.5124], ["H", "2i", 0.4981, 0.8431, 0.4963], ["Co", "1a", 0, 0, 0], ["C", "2i", 0.0847, 0.1669, 0.3364], ["C", "2i", 0.1294, 0.9313, 0.2507], ["C", "2i", 0.1505, 0.1446, 0.4502], ["C", "2i", 0.2572, 0.917, 0.4704], ["C", "2i", 0.2807, 0.7804, 0.8647], ["C", "2i", 0.3601, 0.999, 0.8697], ["C", "2i", 0.4525, 0.9217, 0.4572], ["C", "2i", 0.4612, 0.5729, 0.5451], ["C", "2i", 0.4791, 0.905, 0.7942], ["C", "2i", 0.503, 0.6269, 0.7074], ["O", "2i", 0.0819, 0.5057, 0.2605], ["O", "2i", 0.0995, 0.2263, 0.0441], ["O", "2i", 0.34, 0.622, 0.1436], ["Cl", "2i", 0.243, 0.3645, 0.8322]], "relaxed_in": "r²SCAN+rVV10", "starting_structure": "a measured one from the Crystallography Open Database"}, "values": {"gap_slope_with_pressure_meV_per_GPa": null, "gap_slope_with_log_volume_eV": null, "least_direct_gap_slope_with_log_volume_eV": null, "log_moment_slope_with_log_volume": null, "hydrostatic_bulk_modulus_GPa": null}, "ground_state": {"method": "r²SCAN+rVV10", "program": "dft", "energy_above_hull_meV_per_atom": 134, "band_gap_eV": 1.78, "magnetic_order": "ferromagnetic", "kind_of_order_is_decided_in_this_method": false}, "notes_on_the_results": {"notes": ["Under pressure the structure rearranges, with atoms moving by up to 0.44 Å, so the numbers that follow may be far off, and don't count as results. With 2% less and more volume (steps of 0.02 in ln V), and the shape and atoms relaxed, in the same magnetic order, the pressure changes by +0.24 and −0.31 GPa, which is a bulk modulus of 13.9 GPa. Each 1% of volume changes a by 0.20%, b by 0.48% and c by 0.49%, and the angles too. The r²SCAN+rVV10 gap changes by −6 meV when squeezed and by +10 meV when stretched, so dE/d ln V is 0.42 eV and dE/dP is −29.8 meV per GPa. The least direct gap changes by −4 meV when squeezed and by +9 meV when stretched, so its dE/d ln V is 0.34 eV and its dE/dP is −24.4 meV per GPa. The moments are too weak for a slope, at 0.040 μB per atom. From the squeezed cell to the stretched one, the integral of the spin density's size is 0.040, 0.040 and 0.040 μB per atom.", "Its elastic constants didn't settle whether the structure is mechanically stable, and these results are for it with its symmetry kept.", "The remaining notes are on the crystal's structure and ground state.", "Its volume ends 5% smaller than in the measured structure from which it began. The calculation leaves out thermal and zero-point expansion.", "The magnetic order is undecided, since the lowest states are too close to rank with confidence. The spins lie 7.8 Å or more apart and hardly couple, so they would be paramagnetic at all but the lowest temperatures.", "With one of its ions in another spin state, the crystal lies lower than in the state to which the values belong."]}, "run_times": {"this_property": ["r²SCAN+rVV10 relaxation in a fixed cell, 11 runs (77 atoms, 60 k-points, spin-polarised): from 52 s (1 step) to 6.6 min (11 steps) on 16 vCPUs, summing to 45 min.", "r²SCAN+rVV10 single point with band energies, 3 runs (77 atoms, 60 k-points, bands at 67 k-points, spin-polarised): 88 s to 3.6 min each on 16 vCPUs, summing to 7.6 min.", "Together these used 14 vCPU-hours."]}}